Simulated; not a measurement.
{"formula": "Ba2Pd3InGa4", "space_group": "P-4m2", "property": "plasma frequency and Fermi velocity", "method": {"name": "r²SCAN", "program": "The DFT code and BoltzTraP2 26.3.1", "known_error": "In our tests on 28 metals, its plasma frequencies missed the measured ones by 13% in the median and were mostly too high, most of all in the magnets Fe and FeSn, at 1.7 and 2.6 times the measured."}, "notes": ["BoltzTraP2 interpolated the bands from 594 irreducible k-points. The sums over the Fermi surface are at 300 K, without spin–orbit coupling. The plasma frequency is Drude's, unscreened. All electrons are taken to have one mean free path λ, which isn't calculated. Correlations that make electrons heavier are left out."], "values": {"plasma_frequency_eV": 3.86, "rms_fermi_velocity_1e5_m_per_s": 4.24, "resistivity_times_mean_free_path_1e-16_ohm_m2": 15.3, "lowest_plasma_frequency_eV": 2.54, "highest_plasma_frequency_eV": 4.37, "resistivity_times_mean_free_path_along_best_axis_1e-16_ohm_m2": 12.1, "resistivity_times_mean_free_path_along_worst_axis_1e-16_ohm_m2": 32.1}, "structure": {"cell": {"a": 4.527, "c": 10.873}, "sites": [["Ba", "2g", 0, 0.5, 0.2563], ["Pd", "1a", 0, 0, 0], ["Pd", "2g", 0, 0.5, 0.616], ["In", "1b", 0.5, 0.5, 0], ["Ga", "1c", 0.5, 0.5, 0.5], ["Ga", "1d", 0, 0, 0.5], ["Ga", "2g", 0, 0.5, 0.8605]], "relaxed_in": "r²SCAN", "starting_structure": "a calculated one from the Alexandria database"}, "ground_state": {"method": "r²SCAN", "program": "dft", "energy_above_hull_meV_per_atom": 66, "magnetic_order": "none"}, "notes_on_the_results": {"notes": ["The plasma frequency is 4.37 eV in the ab plane and 2.54 along c, with a root mean square of 3.86. On their own k-mesh, these sums have 0.71 states per eV and atom at the Fermi level.", "The resistivity times λ is 12.1 × 10⁻¹⁶ Ω m² in the ab plane and 32.1 along c, with a harmonic mean of 15.3."]}, "run_times": {"this_property": ["r²SCAN single point with band energies (10 atoms, 196 k-points, bands at 42 k-points): 28 s on 4 vCPUs (AMD EPYC).", "r²SCAN single point with band energies, 6 runs (10 atoms, 196 k-points): from 16 s (bands at 105 k-points) to 37 s (bands at 320 k-points) on 16 vCPUs (AMD EPYC), summing to 2.7 min.", "BoltzTraP2, band interpolation and Boltzmann transport, 4 runs (10 atoms, 8 bands): from 3 s (42 irreducible k-points) to 4 s (594 irreducible k-points) on 4 vCPUs (AMD EPYC), summing to 14 s.", "Together these used 46 vCPU-minutes."]}}